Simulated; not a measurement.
{"formula": "LaSc4Cu5", "space_group": "P4/mmm", "property": "orbital make-up of the electronic states", "method": {"name": "r²SCAN, with Löwdin's projections of the states", "program": "our DFT code", "known_error": "In our tests on 61 crystals, our DFT code and VASP agreed within 0.05 eV on a centre and 1 point on a share nine times in ten, but another choice of orbitals often changes a share by 10 to 60% of itself, and typically moves a centre by 0.1 eV, or by 0.3 for an early metal's d and 0.7 for a metal's p."}, "notes": ["Our DFT code projects the states on free atoms' orbitals, made orthogonal by Löwdin's method, and our own script averages over energy, so counts and shares are approximate.", "A shell's centre is the mean energy of the middle 80% of its filled states, over all its element's atoms, and its marks are the means around their 10% and 90% points. Its count includes its share of the bonds, so a formally empty shell has one too.", "Energies are from the Fermi level, and states are counted down to −12 eV, or −17 for La 5d and Sc 3d. A shell may have gaps between its marks, so its centre is a mean and needn't be a level. Weight in a distant band can pull a mark far out, and the centre too.", "Densities of states are of both spins, and are converged to about 5%, except beside narrow peaks and in dips. Those at the Fermi level are averaged over about 0.1 eV, so beside a steep edge they take in its tail.", "The rest of the states lies in shells that aren't named, such as most elements' outer s, or in no orbital, as between the atoms. Most metals' empty p shells aren't projected on, so their neighbours' counts and shares take in part of that weight.", "The d shells of La and Sc are wide enough to take in part of the neighbours' states, so their weight in the filled states and at the Fermi level can be too high.", "The f shell of La is empty in the free atom, so its count is mixed in from other states, and its weight in the filled states and at the Fermi level depends much on the projection."], "values": {"filled_shells": {"La 5d": {"electrons_per_atom": 2.6, "centre_eV": -1.77, "lower_mark_eV": -4.2, "upper_mark_eV": -0.2}, "La 4f": {"electrons_per_atom": 0.2, "centre_eV": -1.32, "lower_mark_eV": -3.5, "upper_mark_eV": -0.1}, "Sc 3d": {"electrons_per_atom": 1.9, "centre_eV": -1.89, "lower_mark_eV": -4.1, "upper_mark_eV": -0.2}, "Cu 3d": {"electrons_per_atom": 9.7, "centre_eV": -3.3, "lower_mark_eV": -3.8, "upper_mark_eV": -2.7}}, "states_at_the_fermi_level_per_eV_per_atom": 0.64, "mean_states_per_eV_per_atom_in_ranges_from_the_fermi_level": {"−1.5 to 0 eV": 0.61, "−0.3 to 0 eV": 0.73, "0 to 0.3 eV": 0.67, "0 to 1.5 eV": 0.85}, "shares_at_the_fermi_level_percent": {"Sc 3d": 45, "La 5d": 18, "Cu 3d": 8, "La 4f": 2, "the rest": 27}, "states_at_the_fermi_level_per_eV_per_atom_of_its_element": {"La 5d": 1.15, "La 4f": 0.12, "Sc 3d": 0.73, "Cu 3d": 0.097}}, "structure": {"cell": {"a": 3.283, "c": 16.83}, "sites": [["La", "1a", 0, 0, 0], ["Sc", "2g", 0, 0, 0.2153], ["Sc", "2g", 0, 0, 0.4049], ["Cu", "1d", 0.5, 0.5, 0.5], ["Cu", "2h", 0.5, 0.5, 0.1294], ["Cu", "2h", 0.5, 0.5, 0.3081]], "relaxed_in": "r²SCAN", "starting_structure": "a calculated one from the Alexandria database"}, "ground_state": {"method": "r²SCAN", "program": "our DFT code", "energy_above_hull_meV_per_atom": 23, "magnetic_order": "none"}, "notes_on_the_results": {"notes": ["Within 1.5 eV of the Fermi level the density of states, per eV and atom and averaged over about 0.1 eV, is highest (1.50) at +0.65 eV. It stays above half of that from +0.28 to +0.93 eV. Within 1.5 eV of the Fermi level it is lowest (0.23) at +1.10 eV."]}, "run_times": {"this_property": ["Our DFT code, r²SCAN single point with density of states (10 atoms, 363 k-points, 1,600-point k-mesh for the density of states): 22 s on 16 vCPUs (AMD EPYC)."]}}